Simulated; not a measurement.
{"formula": "Ac5Ru2O12", "space_group": "C2/m", "property": "refractive index and optical absorption", "method": {"name": "r²SCAN by independent particles, moved to HSE06's gap, without excitons, local fields, phonons or spin–orbit coupling", "program": "dft", "known_error": "We have no test on magnets, and in our tests on 54 other crystals with direct gaps over 1.2 eV, it missed the refractive index measured below the gap by 3% on average."}, "notes": ["In a magnet one shift for all transitions is crude, and those within an ion's own shell, which colour many such crystals, are missing.", "Spin–orbit coupling, which is left out, may change the gap and this spectrum.", "The onsets share the error of HSE06's gap. In our one test on a magnet of a 4d or 5d metal HSE06's gap was about 2 eV wider than the measured one, and in 44 magnetic insulators of 3d metals it missed by 0.7 eV on average.", "The remaining notes are on the crystal's structure and ground state.", "The magnetic orders were compared without spin–orbit coupling, which is strong on Ru, and can change which is lowest.", "r²SCAN can choose the wrong magnetic order, or give one to a crystal that really has none."], "caution": "The crystal's structure or ground state is in some doubt; see the notes after the results.", "values": {"refractive_index_at_long_wavelengths": 2.3, "electronic_permittivity": 5.31, "refractive_index_at_589_nm": 1.85, "refractive_index_at_589_nm_by_polarisation": {"along b": 0.88, "along c": 2.19, "perpendicular to the bc plane": 2.49}, "birefringence_at_long_wavelengths": 0.436, "birefringence_at_589_nm": 1.613, "abbe_number": null, "onset_of_direct_absorption_at_1_per_μm_eV": 1.77, "onset_above_band_gap_eV": 0.0, "onset_of_direct_absorption_at_10_per_μm_eV": 1.77, "direct_absorption_at_589_nm_per_μm": 1.7, "efficiency_of_an_ideal_solar_cell_0.5_μm_thick_by_direct_absorption_percent": 26.3}, "structure": {"cell": {"a": 13.33, "b": 6.148, "c": 8.067, "beta": 107.31}, "sites": [["Ac", "2a", 0, 0, 0], ["Ac", "4i", 0.3095, 0, 0.6641], ["Ac", "4i", 0.3124, 0, 0.1466], ["Ru", "4h", 0, 0.2345, 0.5], ["O", "4i", 0.0008, 0, 0.6735], ["O", "4i", 0.4991, 0, 0.6566], ["O", "8j", 0.1525, 0.2517, 0.5744], ["O", "8j", 0.1558, 0.2496, 0.0805]], "relaxed_in": "r²SCAN", "starting_structure": "a calculated one from the Alexandria database"}, "ground_state": {"method": "r²SCAN", "program": "dft", "energy_above_hull_meV_per_atom": 0, "magnetic_order": "antiferromagnetic"}, "notes_on_the_results": {"notes": ["Every transition is moved up by 0.70 eV, which makes the least direct gap 1.77 eV, as in HSE06. That is also its band gap.", "The transition across r²SCAN's least direct gap is weak: its Kane energy 2|p|²/m is 0.41 eV, as a mean over polarisations. No transition at that point up to 3.0 eV higher has a mean Kane energy of 1 eV. But absorption is strong just above that gap, so the transition across the least direct gap doesn't describe the edge.", "Some polarisation reaches 1 per μm at 1.77 eV, and at 2.99 eV all of them do, a spread of 1.22 eV. The first polarisation lies along b and the last at 13° from c, 87° apart. In between, the strongest absorption falls back to 1.2 per μm, at 2.82 eV.", "Up to 9 eV, the mean ε₂, smoothed by 0.1 eV, has peaks of 4.9 at 1.8 eV, 0.91 at 2.4 eV, 2.9 at 3.3 eV and 5.4 at 7.6 eV.", "Light of 589 nm lies above the direct gap, so the index there is the real part of a complex one, which we haven't tested and which can change fast with the wavelength. The mean index doesn't rise from 656 nm to 486, where it is 2.32 and 2.14, so it has no Abbe number.", "The mean indices, the absorption, its onsets and the efficiency are from n and k averaged over the three principal polarisations, whose permittivities are the eigenvalues of the complex tensor. The electronic permittivity is the mean of those eigenvalues in the static limit, and so needn't be the mean index squared. At 589 nm the three polarisations have indices of 0.88, 2.19 and 2.49, and coefficients 4πk/λ of 4.3, 0.22 and 0.68 per μm. The onsets that are given for single polarisations are for linear ones, which needn't be these. Where the polarisations differ much, a real film or powder can be far from their mean, depending on its grains' size and orientation.", "Sunlight (AM1.5G) offers 20.5 mA/cm² above the band gap of 1.77 eV, of which a film 500 nm thick on a mirror, with no reflection at its front, absorbs 19.5. With only the radiative loss of a perfect absorber with that gap, a film's efficiency would be 26.3%.", "The remaining notes are on the crystal's structure and ground state.", "Without a U, the gap in r²SCAN of a compound with moments on an open d shell can be several times too narrow."]}, "run_times": {"this_property": ["HSE06 single point with band energies (38 atoms, 8 k-points, bands at 3 k-points, spin-polarised): 3.0 min on 32 vCPUs (Intel Xeon).", "r²SCAN single point with independent-particle optics, 2 runs (38 atoms, 60 k-points, spin-polarised): 8.6 min (1 k-point for the optics, 191 empty bands) and 2.3 h (268 empty bands, k·p interpolation between the k-points) on 16 vCPUs (Intel Xeon).", "Together these used 41 vCPU-hours."]}}